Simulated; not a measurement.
{"formula": "InSbS3", "space_group": "Pnma", "property": "point defect", "of": {"defect": "interstitial H"}, "method": {"name": "DD-RSH-CAM supercell at one k-point, with the atoms relaxed from where r²SCAN+rVV10 left them after a search in PBEsol, and corrected for its size, with r²SCAN+rVV10's changes of energy in a larger supercell of 120 atoms", "program": "VASP 6.6.1, with our DFT code for the band gap and the permittivities, and pydefect 0.10.1 for the correction", "known_error": "Hydrogen's levels were 0.13 eV from measured ones on average in eight semiconductors; those tests had no larger supercell and no relaxation in the hybrid."}, "notes": ["Charges from +1 to −1 were calculated, in a supercell of 60 atoms whose images lie 10.1 Å apart. There, at one mean-value k-point, away from Γ, VASP relaxed 24 defect structures with PBEsol, and then, with r²SCAN+rVV10, the best at each charge that the defect held. A relaxation stops, often at its first step in the second functional, once it is predicted to gain under 4 meV more in the first or 8 meV in the second, and that gain is counted. One that runs out of steps may have up to 50 meV left. The size correction (after Kumagai and Oba) uses a static permittivity of 16 to 37 by axis.", "Only its likeliest places were calculated, so a lower one may have been missed. Only the nearest neighbours are listed, so longer bonds may be left out.", "The remaining notes are on the crystal's structure and ground state.", "The gap in r²SCAN+rVV10 is typically 20 to 30% too narrow, by our tests."], "caution": "The crystal's structure or ground state is in some doubt; see the notes after the results.", "structure": {"cell": {"a": 9.325, "b": 3.824, "c": 13.277}, "sites": [["In", "4c", 0.1526, 0.25, 0.0438], ["Sb", "4c", 0.0268, 0.25, 0.6505], ["S", "4c", 0.001, 0.25, 0.8833], ["S", "4c", 0.1587, 0.25, 0.484], ["S", "4c", 0.3094, 0.25, 0.2082]], "relaxed_in": "r²SCAN+rVV10", "starting_structure": "a calculated one from the Materials Project"}, "values": {"host_band_gap_eV": 2.24, "stable_charges": [1, -1], "transition_levels": [{"charges": "+1/-1", "above_valence_band_eV": 2.0, "below_conduction_band_eV": 0.24}]}, "ground_state": {"method": "r²SCAN+rVV10", "program": "our DFT code", "energy_above_hull_meV_per_atom": 0, "magnetic_order": "none"}, "notes_on_the_results": {"notes": ["VASP then relaxed the perfect cell and three of the defect's structures in DD-RSH-CAM, on the same lattice but without dispersion forces. The perfect cell's atoms moved by up to 0.06 Å, which gained 0.40 eV, and the defect's structures were given the same moves beforehand. The valence-band top is the perfect cell's highest level, moved by r²SCAN's step from its k-point to the true top. The gap of 2.24 eV is DD-RSH-CAM's by our DFT code on r²SCAN's structure, less the 0.04 eV by which relaxing narrowed it at the cell's k-point. These values leave out spin–orbit coupling, which narrows the ground state's gap by 0.03 eV. DD-RSH-CAM's share of exact exchange falls from 100% at short range to 12% at long range, which is the inverse of the crystal's electronic permittivity, and is half way between at 0.4 Å.", "With r²SCAN+rVV10, VASP also relaxed the states that are stable or nearly so in a larger supercell, of 120 atoms whose images lie 14.8 Å apart, and corrected them likewise. That changed their energies by −0.02 eV at +1, +0.02 eV at 0 and −0.04 eV at −1. DD-RSH-CAM wasn't run in that cell, and its energies at those charges are given the same changes.", "As the Fermi level rises through the gap, the defect's charge goes from +1 to −1. (+1/−1) lies 2.00 eV above the valence-band top and 0.24 eV below the conduction-band bottom. It takes more than one electron at once (negative U), and there the charge 0 lies 0.20 eV higher.", "Counting from the valence-band top, the study from r²SCAN+rVV10's energies, in HSE06's gap of 2.1 eV, has (+1/−1) at 1.83 eV. That puts (+1/−1) 0.30 eV below HSE06's conduction-band bottom.", "At a charge of +1, it has 1 S at 1.34 Å, and one Sb atom has moved 0.7 Å away from it. At a charge of −1, it has 1 Sb at 1.71 Å.", "The defect's own relaxation in DD-RSH-CAM gained 0.06 eV at +1, 0.03 eV at 0 and 0.11 eV at −1.", "From H₂ gas at 1000 K and 1 bar, whatever else that would form, H⁺ costs −0.51 eV with the Fermi level at the valence-band top.", "The following capture's numbers are only for information, and aren't settled, since one of its two states isn't counted as stable. At a charge of −1 the defect can capture a hole from the valence-band top, which frees 1.80 eV. The atoms then rearrange, by 11.1 amu^½ Å in mass-weighted distance, and give 1.41 eV to phonons, so the emission peaks at 0.40 eV. Of that relaxation, 0.11 eV is the correction for the cell's size, mostly for the ions' polarisation beyond it. The motion and its forces are only those within the cell. An atom moves by 1.5 Å or more, so that distance is too long if a like site lies nearer. By the forces that set off that motion, the phonons' mean energy is 15 meV, and so the Huang–Rhys factor is 94. That makes the band 0.34 eV wide at half its height in the cold, and 0.64 eV at 300 K. The two states' parabolas cross 0.03 eV up, which is the classical barrier to capture without light. Any error in DD-RSH-CAM's gap passes into these energies. This capture is at the level (0/−1), 1.80 eV above the valence-band top and 0.44 eV below the conduction-band bottom. That isn't among the levels above, since the state at a charge of 0 misses being stable by 0.20 eV where it comes nearest. In that state, with one unpaired electron and 58% of the atoms' spin on one Sb, it has 1 S at 1.34 Å.", "The remaining notes are on the crystal's structure and ground state.", "Learned potentials relaxed some other structures of this formula and put them higher, and DFT didn't calculate them, so one may still be lower."]}, "run_times": {"this_property": ["Our DFT code, r²SCAN DFPT permittivity and Born charges with their ground state (20 atoms, 36 k-points, further k-points of its own for the field's response): 55 s on 16 vCPUs (AMD EPYC).", "Our DFT code, RPA@r²SCAN dielectric matrix at one q-point with its ground state (20 atoms, 2 k-points, 1,975 empty bands, 150 eV screening cutoff): 87 s on 16 vCPUs (AMD EPYC).", "Our DFT code, DD-RSH-CAM single point (20 atoms, 24 k-points): 2.7 min on 16 vCPUs (AMD EPYC).", "Our DFT code, DD-RSH-CAM's screened stand-in single point with band energies (20 atoms, 24 k-points, bands at 7 k-points): 4.9 min on 16 vCPUs (AMD EPYC).", "Our DFT code, r²SCAN single point, 2 runs (20 atoms): 11 s (20 k-points) and 27 s (84 k-points) on 4 vCPUs (AMD EPYC).", "Our DFT code, r²SCAN single point with band energies, 2 runs (20 atoms, 20 k-points): 8 s (bands at 24 k-points) and 14 s (bands at 67 k-points) on 16 vCPUs (AMD EPYC).", "Our DFT code, r²SCAN single point with band energies (20 atoms, 48 k-points, bands at 4 k-points): 20 s on 4 vCPUs (AMD EPYC).", "Our DFT code, HSE06 single point with band energies (20 atoms, 24 k-points, bands at 7 k-points): 4.7 min on 16 vCPUs (AMD EPYC).", "Our DFT code, r²SCAN DFPT Γ-point phonons, permittivity and Born charges with their ground state (20 atoms, 36 k-points, further k-points of its own for the field's response): 95 s on 16 vCPUs (AMD EPYC).", "pydefect, finite-size charge corrections, 28 runs: 2 to 3 s each on 4 vCPUs, summing to 78 s.", "Its runs, timed or not, include those on the perfect crystal, and the semilocal search for the defect's structures."]}}